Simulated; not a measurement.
{"formula": "TiRhAuZn", "space_group": "P4mm", "property": "orbital make-up of the electronic states", "method": {"name": "r²SCAN, with Löwdin's projections of the states", "program": "our DFT code", "known_error": "In our tests on 61 crystals, our DFT code and VASP agreed within 0.05 eV on a centre and 1 point on a share nine times in ten, but another choice of orbitals often changes a share by 10 to 60% of itself, and typically moves a centre by 0.1 eV, or by 0.3 for an early metal's d and 0.7 for a metal's p."}, "notes": ["Our DFT code projects the states on free atoms' orbitals, made orthogonal by Löwdin's method, and our own script averages over energy, so counts and shares are approximate.", "A shell's centre is the mean energy of the middle 80% of its filled states, over all its element's atoms, and its marks are the means around their 10% and 90% points. Its count includes its share of the bonds, so a formally empty shell has one too.", "In our tests against measurement (in arXiv:1505.05245 and arXiv:2007.11150), r²SCAN put the d states of Zn and Cd 1.6 to 3.2 eV too high.", "Energies are from the Fermi level, and states are counted down to −12 eV, or −17 for Ti 3d and Zn 3d. A shell may have gaps between its marks, so its centre is a mean and needn't be a level. Weight in a distant band can pull a mark far out, and the centre too.", "Densities of states are of both spins, and are converged to about 5%, except beside narrow peaks and in dips. Those at the Fermi level are averaged over about 0.1 eV, so beside a steep edge they take in its tail.", "The rest of the states lies in shells that aren't named, such as most elements' outer s, or in no orbital, as between the atoms. Most metals' empty p shells aren't projected on, so their neighbours' counts and shares take in part of that weight.", "These states are calculated without spin–orbit coupling, which would split Au 5d."], "values": {"filled_shells": {"Ti 3d": {"electrons_per_atom": 2.8, "centre_eV": -2.32, "lower_mark_eV": -5.2, "upper_mark_eV": -0.3}, "Rh 4d": {"electrons_per_atom": 8.5, "centre_eV": -3.06, "lower_mark_eV": -4.9, "upper_mark_eV": -1.6}, "Au 5d": {"electrons_per_atom": 9.7, "centre_eV": -5.19, "lower_mark_eV": -6.8, "upper_mark_eV": -3.5}, "Zn 3d": {"electrons_per_atom": 10.0, "centre_eV": -7.54, "lower_mark_eV": -7.9, "upper_mark_eV": -6.5}}, "states_at_the_fermi_level_per_eV_per_atom": 0.59, "mean_states_per_eV_per_atom_in_ranges_from_the_fermi_level": {"−1.5 to 0 eV": 0.46, "−0.3 to 0 eV": 0.52, "0 to 0.3 eV": 0.72, "0 to 1.5 eV": 0.74}, "shares_at_the_fermi_level_percent": {"Ti 3d": 54, "Rh 4d": 21, "Au 5d": 5, "the rest": 20}, "states_at_the_fermi_level_per_eV_per_atom_of_its_element": {"Ti 3d": 1.27, "Rh 4d": 0.49, "Au 5d": 0.11, "Zn 3d": 0.007}}, "structure": {"cell": {"a": 2.96, "c": 6.924}, "sites": [["Ti", "1a", 0, 0, 0], ["Rh", "1b", 0.5, 0.5, 0.2242], ["Au", "1b", 0.5, 0.5, 0.7155], ["Zn", "1a", 0, 0, 0.4577]], "relaxed_in": "r²SCAN", "starting_structure": "a calculated one from the Alexandria database"}, "ground_state": {"method": "r²SCAN", "program": "our DFT code", "energy_above_hull_meV_per_atom": 85, "magnetic_order": "none"}, "notes_on_the_results": {"notes": ["Within 1.5 eV of the Fermi level the density of states, per eV and atom and averaged over about 0.1 eV, is highest (0.95) at +0.90 eV. Within 1.5 eV of the Fermi level it is lowest (0.37) at −1.10 eV."]}, "run_times": {"this_property": ["Our DFT code, r²SCAN single point with density of states (4 atoms, 720 k-points, 4,840-point k-mesh for the density of states): 41 s on 4 vCPUs (Intel Xeon)."]}}